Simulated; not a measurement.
{"formula": "BiTiNbO6", "space_group": "P1", "property": "effective masses", "method": {"name": "r²SCAN without spin–orbit coupling or phonons, as the bare bands' conductivity masses, averaged over each edge's carriers at 300 K", "program": "The DFT code and BoltzTraP2 26.3.1", "known_error": "Without spin–orbit coupling, masses in compounds of Tl, Pb, Bi, Po or At can be far off, and in our tests on two lead chalcogenides were about four times the measured ones or more."}, "notes": ["A carrier's mass is the harmonic mean over directions.", "The distance to the next band is the least at one k-point, among the states within 0.1 eV of the edge.", "Spin–orbit coupling on its heavy atoms can change the masses markedly.", "Coordinates of k are in the reciprocal axes of the conventional cell.", "The remaining notes are on the crystal's structure and ground state.", "With spin–orbit coupling a gap in r²SCAN is usually too narrow, so it needn't be nearer the real one than the gap without."], "caution": "Some of these results are doubtful; see the notes after them.", "structure": {"cell": {"a": 5.286, "b": 6.944, "c": 7.569, "alpha": 67.96, "beta": 69.97, "gamma": 81.75}, "sites": [["Bi", "1a", 0, 0, 0], ["Bi", "1a", 0.4645, 0.9902, 0.5027], ["Ti", "1a", 0.0103, 0.3565, 0.2367], ["Ti", "1a", 0.5243, 0.3655, 0.7208], ["Nb", "1a", 0.4336, 0.5996, 0.2819], ["Nb", "1a", 0.9295, 0.5887, 0.7968], ["O", "1a", 0.0111, 0.849, 0.7804], ["O", "1a", 0.1565, 0.6586, 0.1667], ["O", "1a", 0.1975, 0.3765, 0.9472], ["O", "1a", 0.2458, 0.5778, 0.5661], ["O", "1a", 0.2853, 0.2934, 0.3489], ["O", "1a", 0.4188, 0.1124, 0.739], ["O", "1a", 0.5664, 0.8641, 0.188], ["O", "1a", 0.6477, 0.6586, 0.6898], ["O", "1a", 0.7082, 0.4281, 0.4384], ["O", "1a", 0.7355, 0.5167, 0.0835], ["O", "1a", 0.7966, 0.2865, 0.8293], ["O", "1a", 0.8782, 0.0978, 0.3176]], "relaxed_in": "r²SCAN", "starting_structure": "a calculated one from the Materials Project"}, "values": {"electron_mass_mₑ": 1.6, "electron_masses_by_direction_mₑ": {"at 3° from [10−1]": 0.76, "at 13° from the normal to the ac plane": 2.0, "at 24° from [101]": 28}, "electron_density_of_states_mass_mₑ": 4.1, "effective_density_of_conduction_states_at_300_K_per_cm3": 2.1e+20, "conduction_bottom_at": "Γ", "distance_to_the_next_conduction_band_eV": 0.18, "hole_mass_mₑ": 1.7, "hole_masses_by_direction_mₑ": {"at 21° from the normal to the ac plane": 0.85, "at 19° from a": 2.8, "at 17° from [10−1]": 4.1}, "hole_density_of_states_mass_mₑ": 4.7, "effective_density_of_valence_states_at_300_K_per_cm3": 2.5e+20, "valence_top_at": "near k = (0.14, 0.29, 0.46)", "distance_to_the_next_valence_band_eV": 0.17}, "ground_state": {"method": "r²SCAN", "program": "dft", "energy_above_hull_meV_per_atom": 10, "magnetic_order": "none"}, "notes_on_the_results": {"notes": ["With spin–orbit coupling the conduction bottom is at a point near k = (0.49, 0.01, 0.5), so the electrons' masses may differ from these.", "The remaining notes are on the crystal's structure and ground state.", "Without spin–orbit coupling, a wide gap in r²SCAN of an oxide of Bi is typically within about 10% of the measured edge of absorption."]}, "run_times": {"this_property": ["r²SCAN single point with band energies, 5 runs (18 atoms, 45 k-points): from 19 s (bands at 122 k-points) to 33 s (bands at 320 k-points) on 16 vCPUs (AMD EPYC), summing to 2.3 min.", "r²SCAN single point with band energies (18 atoms, 45 k-points, bands at 1 k-point): 19 s on 4 vCPUs (AMD EPYC).", "BoltzTraP2, band interpolation and Boltzmann transport (18 atoms, 5 bands, 644 irreducible k-points): 12 s on 4 vCPUs (AMD EPYC).", "Together these used 39 vCPU-minutes."]}}